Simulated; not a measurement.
{"formula": "Re3Fe2", "space_group": "P4_132", "property": "orbital make-up of the electronic states", "method": {"name": "r²SCAN, with Löwdin's projections of the states", "program": "our DFT code", "known_error": "In our tests on 61 crystals, our DFT code and VASP agreed within 0.05 eV on a centre and 1 point on a share nine times in ten, but another choice of orbitals often changes a share by 10 to 60% of itself, and typically moves a centre by 0.1 eV, or by 0.3 for an early metal's d and 0.7 for a metal's p."}, "notes": ["Our DFT code projects the states on free atoms' orbitals, made orthogonal by Löwdin's method, and our own script averages over energy, so counts and shares are approximate.", "A shell's centre is the mean energy of the middle 80% of its filled states, over all its element's atoms, and its marks are the means around their 10% and 90% points. Its count includes its share of the bonds, so a formally empty shell has one too.", "Energies are from the Fermi level, and states are counted down to −12 eV. A shell may have gaps between its marks, so its centre is a mean and needn't be a level. Weight in a distant band can pull a mark far out, and the centre too.", "Densities of states are of both spins, and are converged to about 5%, except beside narrow peaks and in dips. Those at the Fermi level are averaged over about 0.1 eV, so beside a steep edge they take in its tail.", "The rest of the states lies in shells that aren't named, such as most elements' outer s, or in no orbital, as between the atoms. Most metals' empty p shells aren't projected on, so their neighbours' counts and shares take in part of that weight.", "These states are calculated without spin–orbit coupling, which would split Re 5d.", "The remaining notes are on the crystal's structure and ground state.", "r²SCAN puts the magnetic metals Cr, Fe and Co too low in energy beside many of their compounds, so one that has been made can seem unstable, most of all where that element is among its competing phases.", "r²SCAN can give a metal moments that are too large, or that the real one lacks, and can choose the wrong order."], "values": {"filled_shells": {"Re 5d": {"electrons_per_atom": 6.0, "centre_eV": -3.45, "lower_mark_eV": -6.0, "upper_mark_eV": -0.8}, "Fe 3d": {"electrons_per_atom": 6.7, "centre_eV": -2.77, "lower_mark_eV": -5.1, "upper_mark_eV": -0.7}}, "states_at_the_fermi_level_per_eV_per_atom": 0.81, "mean_states_per_eV_per_atom_in_ranges_from_the_fermi_level": {"−1.5 to 0 eV": 0.96, "−0.3 to 0 eV": 0.74, "0 to 0.3 eV": 0.97, "0 to 1.5 eV": 0.91}, "shares_at_the_fermi_level_percent": {"Re 5d": 53, "Fe 3d": 40, "the rest": 8}, "states_at_the_fermi_level_per_eV_per_atom_of_its_element": {"Re 5d": 0.71, "Fe 3d": 0.8}}, "structure": {"cell": {"a": 6.418}, "sites": [["Re", "12d", 0.125, 0.1989, 0.4489], ["Fe", "8c", 0.0606, 0.0606, 0.0606]], "relaxed_in": "r²SCAN", "starting_structure": "a calculated one from the Materials Project"}, "ground_state": {"method": "r²SCAN", "program": "our DFT code", "energy_above_hull_meV_per_atom": 100, "magnetic_order": "ferromagnetic"}, "notes_on_the_results": {"notes": ["Within 1.5 eV of the Fermi level the density of states, per eV and atom and averaged over about 0.1 eV, is highest (1.37) at −1.35 eV. Within 1.5 eV of the Fermi level it is lowest (0.68) at −1.00 eV."]}, "run_times": {"this_property": ["Our DFT code, r²SCAN single point with density of states (20 atoms, 6×6×6 k-mesh, 10×10×10 k-mesh for the density of states, spin-polarised): 1.7 min on 16 vCPUs (AMD EPYC)."]}}